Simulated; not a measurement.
{"series": "A free film of monoclinic (P2₁/c) ZrO2 with (-101) faces, 8 layers of cations thick, at its crystal's own lattice, with n × (O replaced by 2 F) on each face of the cell", "what_changes": "the number n", "about": "These values are gathered from the members' own records, and the series may have further members that aren't given here. A pair of members is compared in the methods that have both. The methods disagree on it if two put it in opposite orders, each by more than any stated margin, and it's otherwise too close to tell if one is within that margin. Signs are counted likewise. A percentage is null where the mean size is within the margin. Agreement between methods doesn't show that they're right.", "quantities": [{"quantity": "the mean surface energy of its two faces, against free HF and H2O at 0 K, in J/m²", "methods_and_checks": ["Single points, in VASP unless another code is named, on r²SCAN+rVV10 structures that the learned potential PET-MAD searched, at 0 K with static nuclei. One-shot HSE06 is HSE06's energy and levels on r²SCAN+rVV10's orbitals, without self-consistency. It hasn't been checked against measurements. A search with twice the effort, from another seed, found a lower form, by over 0.02 J/m², in 3 of 34 films with an ending or moved ions that keep their phase. The largest gain was 0.09 J/m², or 8% of their mean surface energy. The records give the forms so found, but a film with no such start may have missed as much."], "members": [{"member": "n = 1", "r²SCAN+rVV10": 0.425, "r²SCAN": 0.205, "PBEsol": 0.22, "LDA": 0.368, "one-shot HSE06": 0.136}, {"member": "n = 2", "r²SCAN+rVV10": -0.417, "r²SCAN": -0.568, "PBEsol": -0.45, "LDA": -0.493, "one-shot HSE06": -0.498}, {"member": "n = 3", "note": "It lies on another cut of the crystal than the one that breaks the fewest bonds, on which it ended higher or left its phase. Its cut leaves part of a rumpled layer on each face, so each of its layers here joins parts of two. Like films may lie on either cut, and a difference between them can be mainly due to that. The bare film that its change counts from lies on another cut of the crystal, so that change includes rearranging the film from one cut to the other.", "r²SCAN+rVV10": -1.325, "r²SCAN": -1.448, "PBEsol": -1.237, "LDA": -1.401, "one-shot HSE06": -1.286}], "agreement": {"margin": 0.02, "all methods": {"on_each_member's_sign": {"agree": 3, "disagree": 0}, "on_each_pair's_order": {"agree": 3, "disagree": 0}}, "r²SCAN against r²SCAN+rVV10": {"on_each_member's_sign": {"agree": 3, "disagree": 0}, "on_each_pair's_order": {"agree": 3, "disagree": 0}, "mean_difference": -0.165, "mean_absolute_difference_as_percent_of_the_mean_size": 22.8, "mean_absolute_difference_in_changes_between_members_as_percent_of_their_mean_size": 5.5}, "PBEsol against r²SCAN+rVV10": {"on_each_member's_sign": {"agree": 3, "disagree": 0}, "on_each_pair's_order": {"agree": 3, "disagree": 0}, "mean_difference": -0.05, "mean_absolute_difference_as_percent_of_the_mean_size": 15.0, "mean_absolute_difference_in_changes_between_members_as_percent_of_their_mean_size": 16.7}, "LDA against r²SCAN+rVV10": {"on_each_member's_sign": {"agree": 3, "disagree": 0}, "on_each_pair's_order": {"agree": 3, "disagree": 0}, "mean_difference": -0.0697, "mean_absolute_difference_as_percent_of_the_mean_size": 9.6, "mean_absolute_difference_in_changes_between_members_as_percent_of_their_mean_size": 1.1}, "one-shot HSE06 against r²SCAN+rVV10": {"on_each_member's_sign": {"agree": 3, "disagree": 0}, "on_each_pair's_order": {"agree": 3, "disagree": 0}, "mean_difference": -0.11, "mean_absolute_difference_as_percent_of_the_mean_size": 18.9, "mean_absolute_difference_in_changes_between_members_as_percent_of_their_mean_size": 18.7}}}, {"quantity": "the film's energy over the compound's usual crystal, against free HF and H2O at 0 K, in meV per cation", "methods_and_checks": ["Single points, in VASP unless another code is named, on r²SCAN+rVV10 structures that the learned potential PET-MAD searched, at 0 K with static nuclei. One-shot HSE06 is HSE06's energy and levels on r²SCAN+rVV10's orbitals, without self-consistency. It hasn't been checked against measurements. A search with twice the effort, from another seed, found a lower form, by over 0.02 J/m², in 3 of 34 films with an ending or moved ions that keep their phase. The largest gain was 0.09 J/m², or 8% of their mean surface energy. The records give the forms so found, but a film with no such start may have missed as much."], "members": [{"member": "n = 1", "r²SCAN+rVV10": 117.4, "r²SCAN": 56.7, "PBEsol": 60.7, "LDA": 101.5, "one-shot HSE06": 37.5}, {"member": "n = 2", "r²SCAN+rVV10": -115.0, "r²SCAN": -156.7, "PBEsol": -124.3, "LDA": -136.2, "one-shot HSE06": -137.4}, {"member": "n = 3", "note": "It lies on another cut of the crystal than the one that breaks the fewest bonds, on which it ended higher or left its phase. Its cut leaves part of a rumpled layer on each face, so each of its layers here joins parts of two. Like films may lie on either cut, and a difference between them can be mainly due to that. The bare film that its change counts from lies on another cut of the crystal, so that change includes rearranging the film from one cut to the other.", "r²SCAN+rVV10": -365.7, "r²SCAN": -399.7, "PBEsol": -341.5, "LDA": -386.8, "one-shot HSE06": -355.1}], "agreement": {"margin": 3.0, "all methods": {"on_each_member's_sign": {"agree": 3, "disagree": 0}, "on_each_pair's_order": {"agree": 3, "disagree": 0}}, "r²SCAN against r²SCAN+rVV10": {"on_each_member's_sign": {"agree": 3, "disagree": 0}, "on_each_pair's_order": {"agree": 3, "disagree": 0}, "mean_difference": -45.5, "mean_absolute_difference_as_percent_of_the_mean_size": 22.8, "mean_absolute_difference_in_changes_between_members_as_percent_of_their_mean_size": 5.5}, "PBEsol against r²SCAN+rVV10": {"on_each_member's_sign": {"agree": 3, "disagree": 0}, "on_each_pair's_order": {"agree": 3, "disagree": 0}, "mean_difference": -13.9, "mean_absolute_difference_as_percent_of_the_mean_size": 15.1, "mean_absolute_difference_in_changes_between_members_as_percent_of_their_mean_size": 16.7}, "LDA against r²SCAN+rVV10": {"on_each_member's_sign": {"agree": 3, "disagree": 0}, "on_each_pair's_order": {"agree": 3, "disagree": 0}, "mean_difference": -19.4, "mean_absolute_difference_as_percent_of_the_mean_size": 9.7, "mean_absolute_difference_in_changes_between_members_as_percent_of_their_mean_size": 1.1}, "one-shot HSE06 against r²SCAN+rVV10": {"on_each_member's_sign": {"agree": 3, "disagree": 0}, "on_each_pair's_order": {"agree": 3, "disagree": 0}, "mean_difference": -30.6, "mean_absolute_difference_as_percent_of_the_mean_size": 18.9, "mean_absolute_difference_in_changes_between_members_as_percent_of_their_mean_size": 18.7}}}, {"quantity": "the film's gap, in eV", "methods_and_checks": ["Single points, in VASP unless another code is named, on r²SCAN+rVV10 structures that the learned potential PET-MAD searched, at 0 K with static nuclei. One-shot HSE06 is HSE06's energy and levels on r²SCAN+rVV10's orbitals, without self-consistency. The crystals' ionisation energies in HSE06, one-shot or self-consistent, against 9 from photoemission on oxides and GaN: 7% off on average (our mark is 10%), and 3 are too large in size; the changes between them are 71% off (mark 50%), and 24 of 27 go the right way. This missed our marks. A search with twice the effort, from another seed, found a lower form, by over 0.02 J/m², in 3 of 34 films with an ending or moved ions that keep their phase. The largest gain was 0.09 J/m², or 8% of their mean surface energy. The records give the forms so found, but a film with no such start may have missed as much. One-shot gaps are wider than self-consistent ones by 10% in TiO2, 32% in CeO2, and within 5% of them in our other compounds that had both."], "members": [{"member": "n = 1", "r²SCAN+rVV10": 4.31, "one-shot HSE06": 5.49}, {"member": "n = 2", "r²SCAN+rVV10": 4.31, "one-shot HSE06": 5.49}, {"member": "n = 3", "note": "It lies on another cut of the crystal than the one that breaks the fewest bonds, on which it ended higher or left its phase. Its cut leaves part of a rumpled layer on each face, so each of its layers here joins parts of two. Like films may lie on either cut, and a difference between them can be mainly due to that. The bare film that its change counts from lies on another cut of the crystal, so that change includes rearranging the film from one cut to the other.", "r²SCAN+rVV10": 4.26, "one-shot HSE06": 5.45}], "agreement": {"margin": 0.05, "one-shot HSE06 against r²SCAN+rVV10": {"on_each_member's_sign": {"agree": 3, "disagree": 0}, "on_each_pair's_order": {"agree": 0, "disagree": 0, "too_close_to_tell": 3}, "mean_difference": 1.18, "mean_absolute_difference_as_percent_of_the_mean_size": 27.6, "mean_absolute_difference_in_changes_between_members_as_percent_of_their_mean_size": null}}}, {"quantity": "the crystal's ionisation energy through the film's faces, as their mean, in eV", "methods_and_checks": ["Single points, in VASP unless another code is named, on r²SCAN+rVV10 structures that the learned potential PET-MAD searched, at 0 K with static nuclei. One-shot HSE06 is HSE06's energy and levels on r²SCAN+rVV10's orbitals, without self-consistency. The crystals' ionisation energies in HSE06, one-shot or self-consistent, against 9 from photoemission on oxides and GaN: 7% off on average (our mark is 10%), and 3 are too large in size; the changes between them are 71% off (mark 50%), and 24 of 27 go the right way. This missed our marks. A search with twice the effort, from another seed, found a lower form, by over 0.02 J/m², in 3 of 34 films with an ending or moved ions that keep their phase. The largest gain was 0.09 J/m², or 8% of their mean surface energy. The records give the forms so found, but a film with no such start may have missed as much. One-shot gaps are wider than self-consistent ones by 10% in TiO2, 32% in CeO2, and within 5% of them in our other compounds that had both."], "members": [{"member": "n = 1", "r²SCAN+rVV10": 8.61, "one-shot HSE06": 9.34}, {"member": "n = 2", "r²SCAN+rVV10": 8.56, "one-shot HSE06": 9.29}, {"member": "n = 3", "note": "It lies on another cut of the crystal than the one that breaks the fewest bonds, on which it ended higher or left its phase. Its cut leaves part of a rumpled layer on each face, so each of its layers here joins parts of two. Like films may lie on either cut, and a difference between them can be mainly due to that. The bare film that its change counts from lies on another cut of the crystal, so that change includes rearranging the film from one cut to the other.", "r²SCAN+rVV10": 8.84, "one-shot HSE06": 9.57}], "agreement": {"margin": 0.05, "one-shot HSE06 against r²SCAN+rVV10": {"on_each_member's_sign": {"agree": 3, "disagree": 0}, "on_each_pair's_order": {"agree": 2, "disagree": 0, "too_close_to_tell": 1}, "mean_difference": 0.73, "mean_absolute_difference_as_percent_of_the_mean_size": 8.4, "mean_absolute_difference_in_changes_between_members_as_percent_of_their_mean_size": 0.0}}}, {"quantity": "the energy of the change from the bare film, against free HF and H2O at 0 K, in eV for each (O replaced by 2 F)", "methods_and_checks": ["Single points, in VASP unless another code is named, on r²SCAN+rVV10 structures that the learned potential PET-MAD searched, at 0 K with static nuclei. One-shot HSE06 is HSE06's energy and levels on r²SCAN+rVV10's orbitals, without self-consistency. It hasn't been checked against measurements. A search with twice the effort, from another seed, found a lower form, by over 0.02 J/m², in 3 of 34 films with an ending or moved ions that keep their phase. The largest gain was 0.09 J/m², or 8% of their mean surface energy. The records give the forms so found, but a film with no such start may have missed as much."], "members": [{"member": "n = 1", "r²SCAN+rVV10": -2.714, "r²SCAN": -2.783, "PBEsol": -2.476, "LDA": -2.538, "one-shot HSE06": -2.719}, {"member": "n = 2", "r²SCAN+rVV10": -2.286, "r²SCAN": -2.245, "PBEsol": -1.978, "LDA": -2.22, "one-shot HSE06": -2.059}, {"member": "n = 3", "note": "It lies on another cut of the crystal than the one that breaks the fewest bonds, on which it ended higher or left its phase. Its cut leaves part of a rumpled layer on each face, so each of its layers here joins parts of two. Like films may lie on either cut, and a difference between them can be mainly due to that. The bare film that its change counts from lies on another cut of the crystal, so that change includes rearranging the film from one cut to the other.", "r²SCAN+rVV10": -2.193, "r²SCAN": -2.144, "PBEsol": -1.898, "LDA": -2.148, "one-shot HSE06": -1.953}], "agreement": {"margin": 0.03, "all methods": {"on_each_member's_sign": {"agree": 3, "disagree": 0}, "on_each_pair's_order": {"agree": 3, "disagree": 0}}, "r²SCAN against r²SCAN+rVV10": {"on_each_member's_sign": {"agree": 3, "disagree": 0}, "on_each_pair's_order": {"agree": 3, "disagree": 0}, "mean_difference": 0.007, "mean_absolute_difference_as_percent_of_the_mean_size": 2.2, "mean_absolute_difference_in_changes_between_members_as_percent_of_their_mean_size": 22.6}, "PBEsol against r²SCAN+rVV10": {"on_each_member's_sign": {"agree": 3, "disagree": 0}, "on_each_pair's_order": {"agree": 3, "disagree": 0}, "mean_difference": 0.28, "mean_absolute_difference_as_percent_of_the_mean_size": 11.7, "mean_absolute_difference_in_changes_between_members_as_percent_of_their_mean_size": 13.4}, "LDA against r²SCAN+rVV10": {"on_each_member's_sign": {"agree": 3, "disagree": 0}, "on_each_pair's_order": {"agree": 3, "disagree": 0}, "mean_difference": 0.0957, "mean_absolute_difference_as_percent_of_the_mean_size": 4.0, "mean_absolute_difference_in_changes_between_members_as_percent_of_their_mean_size": 25.1}, "one-shot HSE06 against r²SCAN+rVV10": {"on_each_member's_sign": {"agree": 3, "disagree": 0}, "on_each_pair's_order": {"agree": 3, "disagree": 0}, "mean_difference": 0.154, "mean_absolute_difference_as_percent_of_the_mean_size": 6.6, "mean_absolute_difference_in_changes_between_members_as_percent_of_their_mean_size": 47.0}}}, {"quantity": "the mean surface stress, in N/m", "methods_and_checks": ["Single points, in VASP unless another code is named, on r²SCAN+rVV10 structures that the learned potential PET-MAD searched, at 0 K with static nuclei. One-shot HSE06 is HSE06's energy and levels on r²SCAN+rVV10's orbitals, without self-consistency. It hasn't been checked against measurements. A search with twice the effort, from another seed, found a lower form, by over 0.02 J/m², in 3 of 34 films with an ending or moved ions that keep their phase. The largest gain was 0.09 J/m², or 8% of their mean surface energy. The records give the forms so found, but a film with no such start may have missed as much."], "members": [{"member": "n = 1", "r²SCAN+rVV10": 1.55}, {"member": "n = 2", "r²SCAN+rVV10": -0.31}, {"member": "n = 3", "note": "It lies on another cut of the crystal than the one that breaks the fewest bonds, on which it ended higher or left its phase. Its cut leaves part of a rumpled layer on each face, so each of its layers here joins parts of two. Like films may lie on either cut, and a difference between them can be mainly due to that. The bare film that its change counts from lies on another cut of the crystal, so that change includes rearranging the film from one cut to the other.", "r²SCAN+rVV10": -0.04}]}]}